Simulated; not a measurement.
{"property": "how strain changes a hop's barrier", "host": "wurtzite BeO", "formula": "BeO", "defect": "Ti on a site of Be paired with a vacancy of Be", "symbol": "Ti_Be–v_Be", "method": "Plane-wave PAW DFT, in a supercell of 224 sites with one k-point away from Γ, Gaussian smearing of 0.01 eV and no symmetry, at 0 K and without vibrations, dispersion or spin–orbit coupling. The starts are the lowest form and the highest saddle of the lowest path for long-range travel that a search with elastic bands had found in r²SCAN, without strain and with an older build. That path keeps the vacancy within 3.8 Å of the guest. r²SCAN relaxed the atoms to 0.005 eV/Å without strain, and to 0.01 at each strain of the series. The saddle, to twice those forces, came from a minimum-mode search that tested its curvature and order once but not its ends, and was mostly followed by relaxations across that mode and our own Newton steps along it. HSE06 and PBEsol each moved the atoms again, without strain. Each method has its own lattice and elastic constants, and its cutoff's middle is 570 eV in r²SCAN, 510 eV in HSE06 and 510 eV in PBEsol. Each relaxed cell was searched for lower electronic states. A strained one starts from the unstrained structure and magnetic order, so another form may come lower under strain. Dipoles come from the stress less the perfect supercell's, averaged over the defect's own symmetry.", "known_error": "This kind missed its check against measurements. The main methods missed five measured migration volumes, all small, by 93% of their mean size on average. Only one was in a host with a gap, germanium, where r²SCAN has the right sign but over twice the size. No saddle's anisotropy was checked. A migration volume can depend on the supercell's size, mostly in oxides and Ge. In r²SCAN a larger supercell changed 13 of 77 migration volumes by over 10% and 0.5 Å³, with a median of 19% among those. Ten of them were among the 32 in oxides, and two among the five in Ge.", "definitions": "Strain and stress are positive in tension. The conventional cell's a lies along x and its b in the plane of x and y, and tensors are listed as xx, yy, zz, yz, xz and xy. The elastic dipole is minus the formation energy's slope in the strain, with the atoms' chemical potentials fixed. The relaxation volume is that energy's slope in the pressure, where 1 Å³ is 6.24 meV/GPa. It's the crystal's change of volume at a fixed number of sites. An atom's listed neighbours are only its nearest, and may leave out bonds that are over about a tenth longer. So these volumes and the series leave out the new site that a vacancy's atom may take elsewhere, which its formation volume and enthalpy would include. The barrier is the saddle's energy over the lowest form's, which needn't lie beside it, and leaves out the defect's formation. The migration dipole is the saddle's less the mean over the lowest form's orientations, and a positive migration volume means that pressure raises the barrier. Under biaxial strain the crystal is a film on the named plane with a free face, and under uniaxial stress a bar along the named direction with free sides, both by linear elasticity. Slopes are for the printed orientation under each equivalent plane or direction. The series takes at each sign the one that lowers the energy most, as if the defect could turn, and does so for the form and the saddle separately, so it gives the easiest copy of this hop, which needn't be enough for long-range travel. The barrier's slopes hold only while a strain splits the lowest form's orientations by less than kT.", "notes": ["Another saddle on the path lay within 0.15 eV of this one, and could become the highest under strain.", "This charge needn't be the stable one at a given Fermi level.", "The series changes the barrier by more than the margin at which the search met another form and another path's top. No such rival was strained, so at the larger strains this needn't be the barrier to travel.", "Without strain, one such path runs only within one plane, or any equivalent one, and the search found none as low that spreads further."], "host_crystal": {"space_group": "P6_3mc", "a_b_c_Å": {"r²SCAN": [2.691, 2.691, 4.371], "HSE06": [2.684, 2.684, 4.357], "PBEsol": [2.692, 2.692, 4.371]}, "volume_per_atom_Å3": {"r²SCAN": 6.85, "HSE06": 6.8, "PBEsol": 6.86}, "bulk_modulus_GPa": {"r²SCAN": 225, "HSE06": 228, "PBEsol": 217}, "elastic_constants_in_r²SCAN_GPa": {"C11": 462, "C12": 125, "C13": 87, "C33": 501, "C44": 149, "C66": 168}, "band_gap_eV": {"r²SCAN": 8.56, "HSE06": 9.65, "PBEsol": 7.52}, "gap_under_pressure_meV_per_GPa": {"r²SCAN": 49.3, "HSE06": 50.0, "PBEsol": 48.1}}, "lowest_form": {"charge": 0, "net_spin_μB": 0, "structure_in_r²SCAN": {"point_group_within_0.1_Å": "m", "in_words": "One Ti lies between the sites, with 1 O at 1.70 Å, 4 O at 1.96 to 1.98 Å, 2 Be at 2.27 to 2.42 Å and 1 O at 2.39 Å. A site of Be, which in the perfect crystal has 4 neighbours at a mean 1.65 Å, is empty, with 4 O at 1.75 to 1.83 Å from its middle. A second has the same distances.", "nearest_atoms_Å": ["Ti 0.00 0.25 0.19", "O 0.00 -1.14 -0.80", "O -1.26 -0.10 1.65", "O 1.26 -0.10 1.65", "O -2.79 -0.97 -0.67", "O 2.78 -0.97 -0.67", "O 1.25 1.55 -0.63", "O -1.25 1.55 -0.63", "Be 0.00 2.50 -0.14", "O 0.00 2.22 1.54", "Be 0.00 -0.99 2.27"]}, "Bader_charges_and_volumes_in_r²SCAN": "Ti +2.29 e and 6.9 Å³; the perfect host's Be +1.76 e and 1.4 Å³; the perfect host's O -1.76 e and 12.3 Å³", "elastic_dipole_eV": {"r²SCAN": [3.5, 18.1, 13.9, 1.1, 0.0, 0.0], "HSE06": [3.9, 18.2, 14.1, 1.0, 0.0, 0.0], "PBEsol": [3.2, 16.8, 12.9, 1.1, 0.0, 0.0]}, "relaxation_volume_Å3": {"r²SCAN": 8.4, "HSE06": 8.5, "PBEsol": 8.1}}, "saddle": {"charge": 0, "net_spin_μB": 0, "structure_in_r²SCAN": {"point_group_within_0.1_Å": "1", "in_words": "One Ti has 4 O at 1.74 to 1.94 Å and 1 O at 2.33 Å, and lies 0.29 Å from a site of Be, which in the perfect crystal has 4 neighbours at a mean 1.65 Å. One Be lies between the sites, with 2 O at 1.47 to 1.51 Å and 1 Be at 2.11 Å. A site of Be, which in the perfect crystal has 4 neighbours at a mean 1.65 Å, is empty, with 4 O at 1.69 to 1.81 Å from its middle. A site of Be, which in the perfect crystal has 4 neighbours at a mean 1.65 Å, is empty, with 4 O at 1.67 to 1.79 Å from its middle.", "nearest_atoms_Å": ["Be -0.66 -0.01 -0.68", "Ti 0.69 -0.23 1.50", "O 0.76 -0.34 -0.84", "O -2.14 -0.16 -0.98", "O -0.86 -1.04 1.26", "O -0.84 1.98 -0.95", "O 0.63 1.50 1.36", "O -0.69 -2.73 -0.98", "O 2.15 2.14 -0.98", "O 2.23 -1.16 1.19", "O 0.67 -0.27 3.43", "Be -2.20 1.41 -0.40"]}, "Bader_charges_and_volumes_in_r²SCAN": "Ti +2.23 e and 7.1 Å³; Be +1.76 e and 1.5 Å³", "elastic_dipole_eV": {"r²SCAN": [27.1, 15.8, 8.9, 2.5, -0.6, -4.2], "HSE06": [27.5, 16.1, 9.4, 2.5, -0.6, -4.0], "PBEsol": [25.8, 14.3, 7.5, 2.4, -0.5, -3.9]}, "relaxation_volume_Å3": {"r²SCAN": 12.3, "HSE06": 12.4, "PBEsol": 11.7}}, "hop": {"largest_moves_between_its_ends": "Be by (0.2, 1.6, -0.3) Å", "barrier_eV": {"r²SCAN": 2.38, "HSE06": 2.42, "PBEsol": 2.27}, "migration_dipole_eV": {"r²SCAN": [16.3, 5.0, -5.0, 2.5, -0.6, -4.2], "HSE06": [16.4, 5.0, -4.7, 2.5, -0.6, -4.0], "PBEsol": [15.8, 4.3, -5.4, 2.4, -0.5, -3.9]}, "migration_volume_Å3": {"r²SCAN": 3.9, "HSE06": 3.9, "PBEsol": 3.6}, "slopes_of_the_barrier": {"meV_per_%_of_biaxial_strain": {"(0 0 1)": {"r²SCAN": -230, "HSE06": -231, "PBEsol": -221}}, "meV_per_%_of_strain_under_uniaxial_stress": {"[1 0 0]": {"r²SCAN": -157, "HSE06": -158, "PBEsol": -154}, "[1 1 0]": {"r²SCAN": -7, "HSE06": -7, "PBEsol": -3}, "[0 1 0]": {"r²SCAN": -96, "HSE06": -95, "PBEsol": -89}}}, "classical_rates_with_an_assumed_prefactor_of_1e13_per_s": {"at_400_°C": {"log10_of_hops_per_s": {"r²SCAN": -4.9, "HSE06": -5.1, "PBEsol": -4.0}, "factor_at_1_GPa_of_pressure": {"r²SCAN": 0.66, "HSE06": 0.66, "PBEsol": 0.68}, "range_of_the_methods_in_decades": 1.1}}}, "agreement_of_the_methods": "Each of the defect's volumes and slopes has 3 methods. Of the 6 that aren't close to zero, they agree on every sign, and their range is a median 5% of the largest size.", "series_in_r²SCAN": {"hydrostatic_pressure": {"volume_change_%": [-1.5, 0.0, 1.5], "pressure_GPa": [3.47, 0.0, -3.27], "lowest_form": {"change_in_formation_energy_meV": [177, 0, -177], "mean_distance_from_Ti_to_its_1_nearest_O_Å": [1.697, 1.702, 1.707], "mean_distance_from_an_empty_site_of_Be_to_its_neighbours_Å": [1.762, 1.773, 1.784]}, "saddle": {"change_in_formation_energy_meV": [257, 0, -260], "mean_distance_from_Ti_to_its_4_nearest_O_Å": [1.815, 1.817, 1.818], "mean_distance_from_an_empty_site_of_Be_to_its_neighbours_less_any_that_has_left_its_site_Å": [1.727, 1.742, 1.757]}, "barrier_eV": [2.464, 2.385, 2.302]}, "biaxial_strain_on_(0 0 1)": {"strain_%": [-2.0, -1.0, 0.0, 1.0, 2.0], "stress_GPa": [-12.19, -5.82, 0.0, 5.32, 10.16], "volume_change_per_unit_strain": 1.65, "lowest_form": {"change_in_formation_energy_meV": [298, 159, 0, -176, -368], "mean_distance_from_Ti_to_its_1_nearest_O_Å": [1.691, 1.697, 1.702, 1.708, 1.714], "mean_distance_from_an_empty_site_of_Be_to_its_neighbours_Å": [1.748, 1.761, 1.773, 1.786, 1.8]}, "saddle": {"change_in_formation_energy_meV": [780, 396, 0, -398, -793], "mean_distance_from_Ti_to_its_4_nearest_O_Å": [1.792, 1.806, 1.817, 1.825, 1.832], "mean_distance_from_an_empty_site_of_Be_to_its_neighbours_less_any_that_has_left_its_site_Å": [1.711, 1.726, 1.742, 1.758, 1.774]}, "barrier_eV": [2.867, 2.622, 2.385, 2.163, 1.959]}, "uniaxial_stress_along_[1 0 0]_unless_another_is_named": {"strain_%": [-1.0, 0.0, 1.0], "stress_GPa": [-4.33, 0.0, 4.08], "volume_change_per_unit_strain": 0.62, "lowest_form": {"direction": ["[1 0 0]", null, "[1 1 0]"], "change_in_formation_energy_meV": [-32, 0, -112], "mean_distance_from_Ti_to_its_1_nearest_O_Å": [1.702, 1.702, 1.705], "mean_distance_from_an_empty_site_of_Be_to_its_neighbours_Å": [1.768, 1.773, 1.778]}, "saddle": {"direction": ["[1 1 0]", null, "[1 0 0]"], "change_in_formation_energy_meV": [65, 0, -223], "mean_distance_from_Ti_to_its_4_nearest_O_Å": [1.815, 1.817, 1.822], "mean_distance_from_an_empty_site_of_Be_to_its_neighbours_less_any_that_has_left_its_site_Å": [1.735, 1.742, 1.747]}, "barrier_eV": [2.481, 2.385, 2.274]}}, "run_times": ["r²SCAN relaxation and search for lower states of the perfect supercell, in the DFT code (224 atoms): 176 s on 8 vCPUs (AMD EPYC).", "r²SCAN relaxation and search for lower states, in the DFT code (223 atoms): 173 s on 8 vCPUs (Intel Xeon).", "r²SCAN relaxations and searches for lower states under strain of the perfect supercell, in the DFT code, 4 runs (224 atoms): 253 to 613 s each on 8 vCPUs (AMD EPYC).", "r²SCAN relaxations and searches for lower states under strain, in the DFT code (223 atoms): 1,282 s on 8 vCPUs (AMD EPYC 9755).", "r²SCAN saddle search and search for lower states, in the DFT code (223 atoms): 1,256 s on 8 vCPUs (Intel Xeon).", "r²SCAN saddle searches and searches for lower states under strain, in the DFT code (223 atoms): 1,405 s on 8 vCPUs (Intel Xeon).", "HSE06 relaxation and search for lower states of the perfect supercell, in the DFT code (224 atoms): 24 s on one H200.", "HSE06 relaxation and search for lower states, in the DFT code (223 atoms): 24 s on one H100.", "HSE06 saddle search and search for lower states, in the DFT code (223 atoms): 30 s on one H100.", "PBEsol relaxation and search for lower states of the perfect supercell, in the DFT code (224 atoms): 72 s on 8 vCPUs (AMD EPYC).", "PBEsol relaxation and search for lower states, in the DFT code (223 atoms): 98 s on 8 vCPUs (AMD EPYC 9755).", "PBEsol saddle search and search for lower states, in the DFT code (223 atoms): 90 s on 8 vCPUs (AMD EPYC 9755)."]}